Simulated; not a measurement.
{"formula": "Zn2P2S7", "space_group": "C2", "property": "effective masses", "method": {"name": "r²SCAN without spin–orbit coupling or phonons, as the bare bands' conductivity masses, averaged over each edge's carriers at 300 K", "program": "The DFT code and BoltzTraP2 26.3.1", "known_error": "In our tests against HSE06 with spin–orbit coupling, r²SCAN's mean masses were 8% off for the electrons of 12 semiconductors and 13% off for the holes of nine, which were mostly too light."}, "notes": ["A carrier's mass is the harmonic mean over directions.", "The distance to the next band is the least at one k-point, among the states within 0.1 eV of the edge.", "Coordinates of k are in the reciprocal axes of the conventional cell.", "The remaining notes are on the crystal's structure and ground state.", "The gap in r²SCAN is typically 20 to 30% too narrow, by our tests."], "values": {"electron_mass_mₑ": 1.0, "electron_masses_by_direction_mₑ": {"at 3° from [101]": 0.72, "along b": 1.1, "at 18° from [10−1]": 1.6}, "electron_density_of_states_mass_mₑ": 1.1, "effective_density_of_conduction_states_at_300_K_per_cm3": 2.7e+19, "conduction_bottom_at": "zone-boundary point k = (1, 0, −0.5)", "distance_to_the_next_conduction_band_eV": 0.31, "hole_mass_mₑ": 2.0, "hole_masses_by_direction_mₑ": {"at 3° from the normal to the ab plane": 1.3, "at 3° from a": 2.4, "along b": 2.8}, "hole_density_of_states_mass_mₑ": 4.4, "effective_density_of_valence_states_at_300_K_per_cm3": 2.3e+20, "valence_top_at": "zone-boundary point k = (0.5, 0.5, −0.5)", "distance_to_the_next_valence_band_eV": 0.21}, "structure": {"cell": {"a": 10.647, "b": 5.617, "c": 8.294, "beta": 105.78}, "sites": [["Zn", "4c", 0.2048, 0, 0.6484], ["P", "4c", 0.0771, 0.9723, 0.2096], ["S", "2a", 0, 0.204, 0], ["S", "4c", 0.0525, 0.7617, 0.7252], ["S", "4c", 0.1356, 0.2301, 0.3968], ["S", "4c", 0.2201, 0.789, 0.1506]], "relaxed_in": "r²SCAN", "starting_structure": "a calculated one from the Open Quantum Materials Database"}, "ground_state": {"method": "r²SCAN", "program": "dft", "energy_above_hull_meV_per_atom": 9, "magnetic_order": "none"}, "run_times": {"this_property": ["r²SCAN single point with band energies (11 atoms, 48 k-points, bands at 69 k-points): 22 s on 4 vCPUs (AMD EPYC).", "r²SCAN single point with band energies, 4 runs (11 atoms, 48 k-points): from 17 s to 23 s (both of those: bands at 320 k-points) on 16 vCPUs (AMD EPYC), summing to 79 s.", "BoltzTraP2, band interpolation and Boltzmann transport (11 atoms, 4 bands, 583 irreducible k-points): 6 s on 4 vCPUs (Intel Xeon).", "Together these used 23 vCPU-minutes."]}}